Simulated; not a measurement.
{"material": "amorphous Ge₃₈S₃₆Te₂₆", "family": "selector and phase-change alloys", "design": {"base": "Ge", "second": "Te", "second_percent": 26, "third": "S", "third_percent": 36, "fourth": null, "fourth_percent": 0}, "nominal_atomic_percent": {"Ge": 38.0, "S": 36.0, "Te": 26.0}, "method": "One cell of this glass, which learned potentials quenched from the melt and DFT then relaxed. One cell's values scatter about the glass's. The melts were cooled under a load, which was chosen to bring six trial glasses near their measured densities. So fast a quench leaves more disorder than a real glass has, and the composition may really crystallise or unmix. VASP then calculated the cells in r²SCAN+rVV10 at one k-point, without spin. A cell counts as relaxed if no force is over 0.15 eV/Å. A learned potential proposes how the ions follow a strain or a field, and directions in which it slides are pinned. That can leave one cell's modulus a fifth too high. The moduli are Voigt's averages, an upper bound. Neighbours are counted within 0.4 Å of the sum of their covalent radii but not across four-membered rings, and their means are over the atoms. The mean bond length averages each kind of bond's median. The formation energy is from the elements' crystals and molecules, whose runs had their own cutoff and k-meshes, with no correction. The electrons' responses are plain r²SCAN's. The spectrum is of independent electrons on a finer mesh, with the empty bands raised by HSE06's shift. Tauc's line is fitted where α is 100,000 to 400,000 per cm. The index is at 1550 nm, from that spectrum alone. The index leaves out the defects' absorption, below the Tauc gap or under 0.25 eV in r²SCAN. A nearly gapless cell's index can be a fifth from the others'.", "check_against_measurements": {"summary": "Against measurements on chalcogenide films and glasses, this method's mean error, and its root-mean-square error in a change, were: density 3% low and 4% (32 cases, and 1 with no value); Young's modulus 14% low and 20% (32 cases); index 7% high and 11% (18 cases); dielectric constant κ 4% high and 24% (8 cases, and 2 with no value); Tauc gap 22% low and 29% (27 cases). Over amorphous materials of all sorts, they were 1% high and 2% for 50 bond lengths, and 1% high and 13% for 53 coordination numbers. Between like materials the Tauc gap did no better than predicting no change. There were too few cases to judge dielectric constant κ. No formation energy or thermal conductivity was compared.", "properties": {"density": {"bar": "met", "least_change_taken_as_resolved": "10%"}, "Young's modulus": {"bar": "missed, with an error in a change of 20%, against a bar of 13% and 44% for predicting no change", "least_change_taken_as_resolved": "22%"}, "refractive index": {"bar": "missed, with an error in a change of 11%, against a bar of 3.5% and 22% for predicting no change", "least_change_taken_as_resolved": "13%"}, "mean bond length": {"bar": "missed, with an error in a change of 2.7% among films, against a bar of 2% and 22% for predicting no change", "least_change_taken_as_resolved": "4%"}, "mean coordination number": {"bar": "missed, with an error in a change of 13% (15% among films), against a bar of 10% and 69% for predicting no change", "least_change_taken_as_resolved": "17%"}}, "failed": {"Tauc gap, between like materials": "an error in a change of 29%, against a bar of 9% and 24% for predicting no change"}}, "atoms_in_the_cell": {"Ge": 38, "S": 36, "Te": 26}, "density_g_per_cm3": 4.198, "youngs_modulus_gpa": 27.719, "mean_coordination": 2.74, "mean_bond_length_angstrom": 2.437, "formation_energy_ev_per_atom": -0.124, "bulk_modulus_gpa": 18.493, "shear_modulus_gpa": 11.086, "failures": [], "structure_from_the_learned_potential": {"cubic_cell_side_angstrom": 14.168, "positions_angstrom": {"Ge": [[6.573, 9.668, 9.391], [6.298, 13.259, 9.574], [6.381, 10.894, 6.013], [1.855, 10.024, 12.291], [12.318, 6.021, 11.973], [11.374, 2.904, 4.926], [7.457, 2.141, 11.47], [0.226, 13.027, 11.089], [2.753, 11.863, 1.416], [5.891, 4.092, 3.982], [12.258, 5.086, 3.959], [8.777, 13.233, 8.993], [12.398, 10.986, 3.264], [10.398, 12.011, 10.647], [13.036, 4.102, 0.645], [3.444, 10.861, 4.382], [10.304, 8.382, 9.94], [7.549, 2.202, 6.844], [6.602, 5.001, 13.194], [6.423, 13.348, 5.982], [8.949, 5.598, 4.736], [1.438, 1.547, 8.948], [1.695, 4.694, 9.795], [13.139, 4.168, 7.739], [7.057, 6.882, 6.887], [9.879, 11.037, 0.873], [3.361, 6.459, 12.649], [1.318, 2.354, 1.776], [12.908, 6.633, 8.46], [5.849, 7.697, 4.717], [13.577, 11.447, 0.074], [9.804, 3.697, 13.591], [4.208, 7.635, 2.759], [3.673, 0.183, 3.879], [3.033, 4.275, 1.326], [0.286, 8.937, 5.705], [0.656, 1.692, 5.552], [10.537, 8.211, 2.774]], "S": [[2.006, 0.174, 10.599], [11.114, 3.055, 1.136], [10.48, 5.922, 2.687], [9.3, 8.846, 1.016], [3.029, 3.001, 8.636], [6.893, 4.252, 11.092], [7.091, 6.102, 3.365], [4.364, 9.956, 6.215], [2.808, 2.003, 4.863], [12.61, 8.939, 2.359], [14.053, 3.068, 9.678], [11.483, 11.401, 13.48], [2.807, 8.235, 11.344], [7.832, 10.302, 7.612], [0.696, 10.877, 10.564], [5.096, 11.338, 9.686], [13.845, 12.224, 2.14], [8.503, 1.886, 13.446], [5.542, 6.953, 12.961], [2.475, 12.783, 4.94], [14.144, 6.27, 10.672], [11.336, 2.925, 7.178], [2.226, 6.218, 0.35], [14.001, 4.708, 2.623], [10.37, 11.867, 2.9], [0.432, 3.859, 6.028], [12.789, 6.187, 14.135], [5.931, 0.204, 4.057], [0.485, 9.481, 13.964], [11.416, 8.038, 11.89], [0.288, 2.757, 13.84], [4.719, 11.186, 2.627], [0.529, 13.153, 13.326], [3.271, 4.612, 11.409], [8.62, 5.553, 14.031], [0.594, 0.321, 7.308]], "Te": [[3.445, 0.379, 1.315], [1.863, 8.993, 3.501], [12.255, 13.997, 10.123], [8.993, 13.606, 6.347], [8.283, 9.293, 11.288], [1.395, 8.847, 8.046], [5.341, 7.511, 8.819], [12.855, 0.955, 4.001], [5.838, 4.479, 6.739], [7.848, 12.401, 14.166], [5.572, 0.41, 11.724], [3.411, 5.299, 3.766], [3.801, 11.727, 13.077], [8.881, 2.797, 4.165], [8.992, 1.716, 9.409], [11.208, 3.768, 11.448], [5.369, 3.304, 0.504], [5.084, 0.524, 7.733], [9.708, 8.817, 5.14], [6.112, 10.257, 13.639], [10.123, 6.23, 8.597], [13.18, 11.227, 5.695], [2.076, 6.222, 7.625], [12.522, 7.088, 5.64], [7.37, 9.817, 3.832], [11.433, 10.385, 8.793]]}}, "structure_relaxed_by_dft": {"cubic_cell_side_angstrom": 14.196, "positions_angstrom": {"Ge": [[6.558, 9.662, 9.403], [6.281, 13.216, 9.629], [6.383, 10.904, 6.045], [1.854, 10.086, 12.284], [12.396, 5.986, 12.005], [11.407, 2.887, 4.889], [7.508, 2.132, 11.451], [0.219, 13.113, 11.155], [2.772, 11.79, 1.577], [5.951, 4.15, 3.99], [12.274, 5.064, 3.966], [8.75, 13.23, 9.009], [12.399, 11.029, 3.354], [10.368, 12.026, 10.728], [13.085, 4.065, 0.703], [3.529, 10.759, 4.307], [10.297, 8.333, 10.061], [7.436, 2.208, 6.759], [6.61, 4.986, 13.199], [6.417, 13.368, 5.998], [9.037, 5.688, 4.832], [1.396, 1.63, 8.992], [1.629, 4.839, 9.757], [13.115, 4.25, 7.704], [7.122, 6.924, 6.863], [9.844, 11.012, 0.929], [3.394, 6.526, 12.612], [1.333, 2.362, 1.893], [12.86, 6.721, 8.454], [5.816, 7.702, 4.679], [13.557, 11.469, 0.094], [9.848, 3.704, 13.634], [4.504, 7.651, 2.459], [3.621, 0.139, 3.943], [3.046, 4.278, 1.279], [0.274, 9.011, 5.487], [0.644, 1.698, 5.618], [10.621, 8.187, 2.797]], "S": [[1.934, 0.34, 10.727], [11.125, 3.054, 1.189], [10.528, 5.914, 2.671], [9.348, 8.81, 1.051], [2.993, 3.071, 8.643], [6.9, 4.237, 11.095], [7.181, 6.12, 3.424], [4.383, 9.901, 6.212], [2.81, 1.965, 4.971], [12.677, 8.978, 2.432], [14.039, 3.19, 9.661], [11.441, 11.456, 13.555], [2.919, 8.356, 11.332], [7.847, 10.361, 7.681], [0.813, 11.023, 10.525], [5.066, 11.306, 9.775], [13.879, 12.207, 2.175], [8.611, 1.851, 13.396], [5.598, 6.958, 12.918], [2.465, 12.672, 4.912], [0.02, 6.417, 10.771], [11.369, 2.906, 7.138], [2.301, 6.266, 0.313], [14.051, 4.776, 2.641], [10.345, 11.859, 2.938], [0.43, 3.883, 6.033], [12.851, 6.139, 14.171], [5.883, 0.263, 4.106], [0.407, 9.5, 13.877], [11.313, 7.922, 12.037], [0.283, 2.641, 13.98], [4.882, 11.392, 2.665], [0.477, 13.197, 13.397], [3.279, 4.722, 11.304], [8.623, 5.532, 14.063], [0.547, 0.343, 7.394]], "Te": [[3.354, 0.413, 1.381], [2.171, 8.958, 3.048], [12.238, 14.03, 10.223], [9.008, 13.569, 6.355], [8.289, 9.4, 11.34], [1.301, 8.864, 8.007], [5.425, 7.439, 8.85], [12.952, 0.949, 3.973], [5.854, 4.505, 6.778], [7.846, 12.363, 14.065], [5.663, 0.364, 11.811], [3.522, 5.422, 3.68], [3.714, 11.803, 13.182], [8.907, 2.756, 4.194], [8.902, 1.734, 9.283], [11.316, 3.704, 11.529], [5.402, 3.276, 0.493], [5.048, 0.444, 7.789], [9.7, 8.694, 5.183], [6.087, 10.261, 13.472], [10.055, 6.234, 8.635], [12.964, 11.284, 5.819], [2.078, 6.276, 7.564], [12.446, 7.024, 5.643], [7.42, 9.819, 3.877], [11.494, 10.349, 8.977]]}}, "run_times": ["melt and quench on a learned NEP in LAMMPS, and an anneal on PET-MAD-S 1.6, 6 runs (100 atoms): 1,130 to 1,279 s each on 4 vCPUs (AMD EPYC).", "r²SCAN+rVV10 relaxation in VASP, 6 runs (100 atoms): 539 to 1,518 s each on 16 vCPUs (AMD EPYC, Intel Xeon).", "r²SCAN response to a field in VASP, 4 runs (100 atoms): 947 to 2,284 s each on 16 vCPUs (AMD EPYC, Intel Xeon).", "r²SCAN+rVV10 force constants in VASP, 4 runs (100 atoms): 481 to 673 s each on 16 vCPUs (AMD EPYC, Intel Xeon).", "r²SCAN+rVV10 elastic constants in VASP, 6 runs (100 atoms): 591 to 1,315 s each on 16 vCPUs (AMD EPYC, Intel Xeon).", "HSE06 levels in VASP, 4 runs (100 atoms): 121 to 412 s each on 16 vCPUs (AMD EPYC).", "r²SCAN optical spectrum in VASP, 4 runs (100 atoms): 338 to 1,409 s each on 16 vCPUs (AMD EPYC, Intel Xeon)."]}